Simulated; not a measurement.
{"step": "NH2* + O* → NH* + OH*", "face": "IrAl(110)", "about": "Part of a network of reactions for the thermal atomic layer deposition of IrAl on itself. The slab was cut from the crystal at rev-vdW-DF2's lattice (a = 3.006 Å), and is 6.5 Å thick, with its lowest 50% of atoms held and Al and Ir outermost. In rev-vdW-DF2 it had the lowest surface energy, by only 1 to 3%, of 8 endings of 5 low-index faces that aren't polar, each in its smallest cell, at chemical potentials midway between those of the film's equilibria with its two neighbouring solids. In rev-vdW-DF2's tests of this slab with Cl, CO and an adatom, a finer k-mesh than the energies' moved an energy of adsorption by up to 0.04 eV (2.2%), a wider cell (where the site was the same) by 0.02 eV (1.0%), and more held layers by 0.08 eV (4.1%), where the percentages are of those energies' mean size.", "method": "Plane-wave PAW DFT in our DFT code. rev-vdW-DF2 made the structures and vibrations, from starts that learned potentials proposed, and r²SCAN+rVV10, optB88-vdW and RPBE are single points on those structures. optB88-vdW is close kin to rev-vdW-DF2, so their agreement shows little, and RPBE has no dispersion, so it binds large fragments too weakly. A star marks what is adsorbed. Each fragment is alone in its cell on a clean face, where a film that grows is crowded and rough. Energies are electronic, with no zero-point energy unless they say so. The slab is Al32Ir32, with its lowest 32 atoms held, in a cell of 1.02 nm² by 22.5 Å, with a dipole correction. Its k-mesh is 2×2 shifted for structures and 3×3 for energies, which are extrapolated from a Gaussian smearing of 0.2 eV. Each energy had a search for lower electronic states. rev-vdW-DF2's also tested for a magnet, and the other methods have spin only where it found one. Wavenumbers are with the slab held still, so by the reduced mass the stretch of a bond to one of its atoms is too low, by up to about half where that atom is much the lighter. Reactants and products are each at their lowest found, and apart, from runs that aren't among those timed here. Atoms count as bonded within 1.22 times the sum of their covalent radii plus 0.1 Å, and hollows of different stacking aren't told apart.", "search": "The learned potential PET-MAD began 18 scans and 40 guesses with the bonds half made, and refined the lowest, which it also tried at 24 other places. Another learned potential climbed from 32 copies of the lowest tops. DFT tried 2 of the lowest paths, and a lower one may exist. Moves between sites and conformers are taken to be faster than the step. One calculator jumped between all these structures, which is the likely cause of any warning on its trajectory's energy.", "known_errors": ["Against 15 barriers of small molecules on Ru, Rh, Ir and NiAl, derived from measurements (three are those of functionals that match molecular beams, one of them RPBE), the mean absolute error was 0.41 eV (46% of the mean size) in rev-vdW-DF2, 0.50 (55%) in r²SCAN+rVV10, 0.35 (39%) in optB88-vdW and 0.16 (18%) in RPBE. On average rev-vdW-DF2 put the 7 from the gas 0.56 eV (77%) too low, the 5 splittings on the surface 0.29 eV (31%) too low and the 3 recombinations 0.28 eV (22%) too high. In rev-vdW-DF2, 29 differences between them of over 0.2 eV (0.87 on average) were 58% off, and 86% had the right sign. So rev-vdW-DF2 missed our pass mark (0.2 eV and 25%, with differences under 50% off and 85% right in sign). RPBE met it. Trends between faces are barely tested. No measured case had a halogen, a precursor or a large ligand, or was on Mo or a silicide.", "A random 162 steps were searched again on PET-MAD alone, about three times as hard and from another seed. In rev-vdW-DF2 its top was over 0.1 eV lower (about 14% of a typical barrier) in 24, and that much higher in 11. Only 10 of the lower ones were converged saddles that lead to the products, and those were at most 0.5 eV lower.", "As a test of the program alone, VASP made r²SCAN+rVV10 single points on the same structures for 1099 steps of smaller fragments without spin. Its barriers differed from our DFT code's by a mean 0.004 eV (0.6% of their mean size), and by at most 0.03."], "outcome": "The top is a saddle that was converged on DFT's forces, with a negative curvature along its mode. DFT relaxations from its two sides gave the structures before and after it. Those could stop at 0.05 eV/Å, so either may be a shelf and no true minimum.", "top_above_the_reactants_eV": {"rev-vdW-DF2": 0.99, "r²SCAN+rVV10": 0.96, "optB88-vdW": 1.07, "RPBE": 1.04, "range": "0.11 eV, 11% of their mean size (0.11 eV without RPBE)"}, "reaction_energy_eV": {"rev-vdW-DF2": 0.19, "r²SCAN+rVV10": 0.16, "optB88-vdW": 0.22, "RPBE": 0.27, "range": "0.11 eV, 52% of their mean size (0.06 eV without RPBE)", "signs": "agree"}, "rates": {"about": "By transition-state theory, at kT/h over the highest in free energy of the top and the two sides, with no tunnelling, diffusion or count of equivalent paths. Where two fragments meet, a constant is per site, and is to be multiplied by both coverages. The adsorbate's atoms vibrate harmonically on a rigid slab, with imaginary modes and those under 50 cm⁻¹ raised to that, which understates the entropy of what is loosely bound.", "°C": [200, 300, 400], "forward": {"rev-vdW-DF2_zero_point_change_to_the_top_eV": -0.14, "rev-vdW-DF2_prefactor_over_the_top_at_300_°C_per_s": "5.7e+12", "log10_rate_constant_per_s": {"rev-vdW-DF2": [3.7, 5.3, 6.5], "r²SCAN+rVV10": [4.0, 5.6, 6.7], "optB88-vdW": [2.8, 4.6, 5.8], "RPBE": [3.2, 4.9, 6.1], "range": [1.2, 1.0, 0.9], "range_without_RPBE": [1.2, 1.0, 0.9]}}, "backward": {"rev-vdW-DF2_zero_point_change_to_the_top_eV": -0.09, "rev-vdW-DF2_prefactor_over_the_top_at_300_°C_per_s": "3.0e+12", "log10_rate_constant_per_s": {"rev-vdW-DF2": [5.0, 6.3, 7.2], "r²SCAN+rVV10": [5.0, 6.3, 7.2], "optB88-vdW": [4.4, 5.8, 6.8], "RPBE": [5.3, 6.5, 7.4], "range": [0.9, 0.7, 0.6], "range_without_RPBE": [0.6, 0.5, 0.4]}}}, "in_rev-vdW-DF2": {"apart": {"NH2*": "N to 1 Al and 1 Ir", "O*": "O to 2 Al and 1 Ir", "NH*": "N to 2 Al and 1 Ir", "OH*": "O to 2 Al and 1 Ir"}, "along_the_path": {"before": {"eV_against_the_top_on_the_structures_mesh": -0.71, "parting_N1–H2_Å": 1.03, "forming_H2–O4_Å": 2.24, "bonded": "N to 1 Al and 1 Ir; O to 1 Al and 2 Ir"}, "top": {"eV_against_the_top_on_the_structures_mesh": 0.0, "parting_N1–H2_Å": 1.31, "forming_H2–O4_Å": 1.2, "bonded": "N to 1 Al and 1 Ir; O to 1 Al and 1 Ir"}, "after": {"eV_against_the_top_on_the_structures_mesh": -0.57, "parting_N1–H2_Å": 2.42, "forming_H2–O4_Å": 0.98, "bonded": "N to 1 Al and 2 Ir; O to 1 Al and 1 Ir"}}, "at_the_top": {"bonds_to_the_slab_Å": {"N1–Al(s)": [1.87], "N1–Ir(s)": [2.11], "O4–Al(s)": [1.8], "O4–Ir(s)": [2.15]}, "own_bonds_Å": {"N1–H2": 1.31, "N1–H3": 1.02, "H2–O4": 1.2}, "bader_charge_e": -1.73, "bader_charges_e": {"N1": -1.39, "H2": 0.52, "H3": 0.38, "O4": -1.25}, "work_function_eV": {"clean": 5.22, "with_it": 5.09}, "d_band_centre_of_the_bonded_atoms_when_clean_eV": -1.69, "largest_move_of_a_slab_atom_Å": 0.22, "wavenumbers_cm-1": "1135i 188 356 409 514 544 628 679 839 1289 1479 3429", "structure_Å": "N1 0.00 0.00 1.26; H2 1.27 0.16 1.55; H3 -0.62 -0.10 2.07; O4 2.42 0.36 1.28; Al(s) 0.44 -1.25 -0.06; Ir(s) -0.61 1.40 -0.20; Al(s) 2.13 1.58 0.00; Ir(s) 3.13 -1.01 -0.21"}}, "run_times": ["a search for a fragment's poses with the learned potential PET-MAD (67 atoms): 46 s on 16 vCPUs (AMD EPYC).", "a search for a step's saddles with the learned potential PET-MAD (68 atoms): 522 s on 16 vCPUs (AMD EPYC).", "rev-vdW-DF2 search for a saddle and its ends in our DFT code, with the learned potential PET-MAD choosing the steps (68 atoms): 259 s on 16 vCPUs (AMD EPYC).", "rev-vdW-DF2 relaxation of a slab in our DFT code (64 atoms): 18 s on 16 vCPUs (AMD EPYC).", "rev-vdW-DF2 single point on a slab in our DFT code, with a search for lower electronic states, 3 runs (64 to 68 atoms): 18 to 632 s each on 16 vCPUs (AMD EPYC, Intel Xeon).", "r²SCAN+rVV10 single point on a slab in our DFT code, with a search for lower electronic states, 2 runs (64 to 68 atoms): 67 to 325 s each on 16 vCPUs (AMD EPYC, Intel Xeon).", "optB88-vdW single point on a slab in our DFT code, with a search for lower electronic states, 2 runs (64 to 68 atoms): 24 to 32 s each on 16 vCPUs (AMD EPYC).", "RPBE single point on a slab in our DFT code, with a search for lower electronic states, 2 runs (64 to 68 atoms): 18 to 131 s each on 16 vCPUs (AMD EPYC, Intel Xeon).", "searches for saddles and their ends with a learned potential, and not DFT (68 atoms): 10 s on one shared H100.", "rev-vdW-DF2 force constants of an adsorbate by finite differences in our DFT code (68 atoms): 786 s on 16 vCPUs (Intel Xeon)."]}